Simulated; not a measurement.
{"formula": "SrLa3MgAlO8", "space_group": "Amm2", "property": "surface energy and band edges", "of": {"face": "(0 1 1)", "terminations": ["La, with O at 0.19 Å and 2 O at 0.62 Å beneath it as cut", "Mg, with Sr at 0.68 Å beneath it as cut"]}, "method": {"name": "r²SCAN on a slab", "program": "dft"}, "notes": ["The slab's two sides differ, so its energy and stress are their means, and any pair of numbers is in the order of the terminations.", "The slab is bare and stoichiometric. A learned potential (PET-OMat) chose its cut.", "The remaining notes are on the crystal's structure and ground state.", "The gap in r²SCAN is typically 20 to 30% too narrow, by our tests."], "caution": "Some of these results are doubtful; see the notes after them.", "structure": {"cell": {"a": 5.396, "b": 5.415, "c": 12.601}, "sites": [["Sr", "2a", 0, 0, 0], ["La", "2a", 0, 0, 0.2799], ["La", "2b", 0.5, 0, 0.5041], ["La", "2b", 0.5, 0, 0.7825], ["Mg", "2b", 0.5, 0, 0.1374], ["Al", "2a", 0, 0, 0.6434], ["O", "2a", 0, 0, 0.4734], ["O", "2a", 0, 0, 0.8037], ["O", "2b", 0.5, 0, 0.3171], ["O", "2b", 0.5, 0, 0.968], ["O", "8f", 0.2435, 0.2397, 0.6443]], "relaxed_in": "r²SCAN", "starting_structure": "a calculated one from the Materials Project", "slab": {"atoms": 70, "thickness_A": 24.9, "surface_cell": {"a": 5.4, "b": 6.86, "gamma": 90.0}}}, "values": {"mean_surface_energy_J_per_m2": null, "ionisation_energy_eV": null, "electron_affinity_eV": null}, "ground_state": {"method": "r²SCAN", "program": "dft", "energy_above_hull_meV_per_atom": 5, "magnetic_order": "none"}, "notes_on_the_results": {"notes": ["As cut, the slab has an electric field inside, from a polar cut or from charge that passes between its sides, and it wasn't relaxed. Another termination of this face needn't have one. Such a field tilts a slab's levels, and makes its energy depend on its thickness. So its figures are unreliable, and none is given as a value.", "The cut breaks 13.5 La–O (2.58 to 2.75 Å), 8.1 Mg–O (1.98 to 2.27 Å) and 8.1 Sr–O (2.65 to 2.73 Å) bonds per nm², for the two new faces together."], "on_the_method": {"known_error": "None applies, since it gives no value."}}, "run_times": {"this_property": ["The learned potential PET-OMat, first guess at the structure, which DFT may not use (14 atoms): 14 s on 4 vCPUs (AMD EPYC).", "The learned potential PET-OMat, screening and relaxations of candidate slabs, 5 runs (at most 128 atoms): from 75 s (1 face) to 9.3 min (14 faces) on 16 vCPUs, summing to 17 min.", "r²SCAN single point, 9 runs: from 17 s (14 atoms, 4×4×4 k-mesh) to 4.0 min (84 atoms, 6 k-points, cell with vacuum) on 4 vCPUs (Intel Xeon), summing to 8.2 min.", "r²SCAN single point, 18 runs: from 23 s (84 atoms, 2 k-points, cell with vacuum) to 9.6 min (140 atoms, 48 k-points, cell with vacuum) on 16 vCPUs (Intel Xeon), summing to 42 min.", "r²SCAN relaxation in a fixed cell, 4 runs (cell with vacuum): from 18 s (28 atoms, 9 k-points, 7 steps) to 4.1 min (126 atoms, 6 k-points, 6 steps) on 16 vCPUs, summing to 5.8 min.", "r²SCAN single point with band energies, 2 runs (cell with vacuum): 80 s (42 atoms, 12 k-points, bands at 29 k-points) and 4.9 min (126 atoms, 6 k-points, bands at 14 k-points) on 16 vCPUs (Intel Xeon).", "r²SCAN single point with band energies (14 atoms, 36 k-points, bands at 1 k-point): 12 s on 4 vCPUs (Intel Xeon).", "HSE06 single point with band energies (14 atoms, 36 k-points, bands at 1 k-point): 19 s on 16 vCPUs (Intel Xeon).", "HSE06 single point, 2 runs (cell with vacuum): 62 s (28 atoms, 6 k-points) and 2.5 min (84 atoms, 2 k-points) on 16 vCPUs (Intel Xeon).", "Together these used 21 vCPU-hours.", "These runs were for 7 cuts of its faces together."]}}